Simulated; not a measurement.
{"formula": "Ra3SrCa2Mo2O12", "space_group": "P-4m2", "property": "refractive index and optical absorption", "method": {"name": "r²SCAN by independent particles, moved to HSE06's gap, without excitons, local fields, phonons or spin–orbit coupling", "program": "dft", "known_error": "In our tests on 54 crystals with direct gaps over 1.2 eV, it missed the refractive index measured below the gap by 3% on average, while Abbe numbers were about a quarter too high, and absorption near the edge was often only half the measured."}, "notes": ["The onsets share the error of HSE06's gap. In our tests on 25 oxides of early transition metals to which it gave 2 to 4 eV, HSE06 missed the measured gap, mostly an edge of absorption, by 0.4 eV on average, and was usually too wide.", "The remaining notes are on the crystal's structure and ground state.", "Nearly all the compounds of Ra from which the hull is built are copies of like elements' compounds, so a missing competing phase is likelier than usual.", "The gap in r²SCAN is typically 20 to 30% too narrow, by our tests."], "structure": {"cell": {"a": 5.962, "c": 8.427}, "sites": [["Ra", "1a", 0, 0, 0], ["Ra", "1b", 0.5, 0.5, 0], ["Ra", "1c", 0.5, 0.5, 0.5], ["Sr", "1d", 0, 0, 0.5], ["Ca", "2g", 0, 0.5, 0.2497], ["Mo", "2g", 0, 0.5, 0.7446], ["O", "2g", 0, 0.5, 0.5184], ["O", "2g", 0, 0.5, 0.9748], ["O", "8l", 0.2263, 0.2698, 0.7446]], "relaxed_in": "r²SCAN", "starting_structure": "a guess, made by putting other elements into another crystal's structure, with its cell estimated from like compounds, by learned potentials and a fit to DFT's volumes"}, "values": {"refractive_index_at_long_wavelengths": 2.14, "electronic_permittivity": 4.59, "refractive_index_at_589_nm": 2.23, "birefringence_at_long_wavelengths": 0.001, "birefringence_at_589_nm": 0.001, "abbe_number": 18, "onset_of_direct_absorption_at_1_per_μm_eV": 3.86, "onset_above_band_gap_eV": 0.42, "onset_of_direct_absorption_at_10_per_μm_eV": 3.99, "direct_absorption_at_589_nm_per_μm": 0, "efficiency_of_an_ideal_solar_cell_0.5_μm_thick_by_direct_absorption_percent": 0.4}, "ground_state": {"method": "r²SCAN", "program": "dft", "energy_above_hull_meV_per_atom": 21, "magnetic_order": "none"}, "notes_on_the_results": {"notes": ["Every transition is moved up by 0.95 eV, which makes the least direct gap 3.45 eV, as in HSE06. That is also its band gap. The calculated cell is nearly 2 copies of a smaller one, whose bands it folds together, so the least direct gap here may be an indirect gap of that smaller cell.", "The transition across r²SCAN's least direct gap, at Γ in this cell's folded zone, is forbidden or nearly so: its Kane energy 2|p|²/m is under 0.01 eV. The first transition at that point whose mean Kane energy is 1 eV or more lies 0.53 eV higher.", "Direct absorption that is under 1 per μm, but can still matter in a thick piece, begins at the least direct gap of 3.45 eV.", "The polarisations' onsets lie close together: their spread, from where one reaches 1 per μm to where all do, is 0.01 eV.", "Up to 10 eV, the mean ε₂, smoothed by 0.1 eV, has peaks of 8.3 at 5.1 eV and 8.6 at 8.9 eV."]}, "run_times": {"this_property": ["HSE06 single point with band energies (20 atoms, 32 k-points, bands at 1 k-point): 24 s on 32 vCPUs (Intel Xeon).", "r²SCAN single point with independent-particle optics, 2 runs (20 atoms, 64 k-points): 84 s (1 k-point for the optics, 70 empty bands) and 20 min (103 empty bands, k·p interpolation between the k-points) on 4 vCPUs (Intel Xeon).", "Together these used 98 vCPU-minutes."]}}